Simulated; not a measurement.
{"formula": "GeSe", "space_group": "Pnma", "property": "relaxed structure and ground state", "method": {"name": "r²SCAN-L", "program": "VASP 6.6.1", "in_general": "The crystal is relaxed with density functional theory in VASP, a plane-wave PAW code, using r²SCAN-L, a meta-GGA functional that takes the density's Laplacian in place of the orbitals' kinetic energy, with spin. DFT starts from a learned potential's guess (PET-MAD or PET-OMat) where that lies near the starting structure, and from the starting structure too where the guess goes far. A few collinear magnetic orders are tried wherever a moment survives, and the relaxation keeps the starting symmetry unless such an order lowers it. All this is at 0 K, for perfectly ordered crystals, without zero-point energy, spin–orbit coupling, a Hubbard U or long-range dispersion forces. VASP gives the energies, forces and stresses, and our own optimiser moves the atoms and the cell, with the stress corrected for the finite cutoff. With moments it converges badly in VASP at these settings. In our tests on 16 small magnets a tenth of its runs failed, and only four crystals had a result after four or more hours on 16 CPUs. Four elements that it doesn't take here converged in it to energies that seem too low by over 0.1 eV per atom, and a compound could do the same.", "caveats": ["In our tests this functional took one or more elements, which it isn't run on, to energies that seem too low by over 0.1 eV per atom. A compound could do the same."]}, "structure": {"cell": {"a": 11.172, "b": 3.791, "c": 4.668}, "sites": [["Ge", "4c", 0.1276, 0.25, 0.1176], ["Se", "4c", 0.3503, 0.25, 0.9848]], "relaxed_in": "r²SCAN-L", "starting_structure": "a measured one from the Crystallography Open Database", "before_relaxation": {"space_group": "Pnma", "cell": {"a": 10.79, "b": 3.82, "c": 4.38}, "sites": [["Ge", "4c", 0.121, 0.25, 0.106], ["Se", "4c", 0.352, 0.25, 0.997]]}}, "values": {"volume_Å3_per_atom": 24.71, "density_g_per_cm3": 5.09, "formation_energy_eV_per_atom": -0.215, "band_gap_eV": 1.08, "least_direct_gap_eV": 1.08, "magnetic_order": "none"}, "measured": ["Measured at an unlisted temperature: a = 10.790 Å, b = 3.820 Å and c = 4.380 Å (Okazaki, Journal of the Physical Society of Japan 13, 1151, 1958; COD 1528768). The relaxed volume is 9.5% larger. In the measured cell, the relaxed fractional coordinates put every atom within 0.09 Å of its measured place."], "notes_on_the_results": {"notes": ["Relaxed GeSe: space group Pnma, 8 atoms in the primitive cell, 24.71 Å³ per atom, 5.09 g/cm³", "Neighbours: Ge has 3 Se (1 at 2.56 and 2 at 2.57 Å) [GeSe₃ trigonal pyramid]. Se has 3 Ge (1 at 2.56 and 2 at 2.57 Å). The shortest Ge–Ge distance is 3.59 Å.", "The strongest bonds, judged by their lengths, form layers, and the shortest contact between those is Ge–Ge at 3.59 Å.", "Formation energy: −0.215 eV per atom, from Ge (space group Fd-3m) and trigonal Se (space group P3_121).", "Magnetism: no moments survive from a start with parallel spins.", "Band gap (r²SCAN-L): 1.08 eV, direct, at Γ."]}, "run_times": {"this_calculation": ["VASP, r²SCAN-L single point (8 atoms, 24 k-points, spin-polarised, light settings): 1.8 min on 4 vCPUs (AMD EPYC).", "The learned potential PET-OMat, finite-difference Hessian to precondition DFT's relaxation, 2 runs (8 atoms): 7 to 16 s each on 4 vCPUs (Intel Xeon).", "VASP, r²SCAN-L relaxation (8 atoms, 24 k-points, 7 steps): 9.2 min on 4 vCPUs (AMD EPYC).", "VASP, r²SCAN-L relaxation (8 atoms, 100 k-points, 7 steps): 5.7 min on 16 vCPUs (AMD EPYC).", "VASP, r²SCAN-L single point with band energies (8 atoms, 50 k-points, bands at 132 k-points): 2.4 min on 16 vCPUs (Intel Xeon).", "Together these used 2.9 vCPU-hours."]}}